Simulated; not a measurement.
{"formula": "Cs3Sn2Cl7", "space_group": "I4/mmm", "property": "relaxed structure and formation energy", "method": {"name": "r²SCAN+rVV10", "program": "dft"}, "notes": ["A learned potential took the relaxation's first steps, and DFT finished it. No distortion of lower symmetry was looked for, except any that an order of spins or orbitals brings, so the crystal may be unstable against one.", "The values with spin–orbit coupling rest on a further run, with no atom moved. All the others leave it out.", "The hull is built from a list of measured and predicted phases of these elements, in the same method. Most of those were relaxed by a learned potential and then loosely by DFT, which in a few left the potential's cell as it was.", "A label such as Cs1 counts that element's sites, in the structure's order.", "The formation energy is relative to bcc Cs, grey Sn and Cl₂ molecules.", "Our list of phases has no other structure of this formula, so none was compared.", "The gap of a halide in r²SCAN+rVV10 is typically 25 to 35% too narrow, by our tests.", "With spin–orbit coupling a gap in r²SCAN+rVV10 is usually too narrow, so it needn't be nearer the real one than the gap without."], "structure": {"cell": {"a": 5.513, "c": 28.03}, "sites": [["Cs", "2a", 0, 0, 0], ["Cs", "4e", 0, 0, 0.1806], ["Sn", "4e", 0, 0, 0.4], ["Cl", "2b", 0, 0, 0.5], ["Cl", "4e", 0, 0, 0.3014], ["Cl", "8g", 0, 0.5, 0.0959]], "relaxed_in": "r²SCAN+rVV10", "before_relaxation": {"source": "a calculated one from the Alexandria database", "space_group": "I4/mmm", "cell": {"a": 5.633, "c": 28.663}, "sites": [["Cs", "2a", 0, 0, 0], ["Cs", "4e", 0, 0, 0.1821], ["Sn", "4e", 0, 0, 0.3998], ["Cl", "2b", 0, 0, 0.5], ["Cl", "4e", 0, 0, 0.3029], ["Cl", "8g", 0, 0.5, 0.0983]]}}, "values": {"formation_energy_eV_per_atom": -1.8, "energy_above_hull_meV_per_atom": 26, "cohesive_energy_eV_per_atom": 3.34, "band_gap_eV": 1.36, "gap_is_direct": true, "least_direct_gap_eV": 1.36, "density_g_per_cm3": 3.45, "volume_Å3_per_atom": 35.5, "magnetic_order": "none", "formation_energy_with_spin_orbit_eV_per_atom": -1.795, "band_gap_with_spin_orbit_eV": 1.15, "least_direct_gap_with_spin_orbit_eV": 1.15, "dimensions_of_bonding": 3, "is_polar": false, "nearest_neighbours_Å": {"Sn–Cl": 2.76, "Cs–Cl": 3.39}, "neighbours": {"Cs1": "12 Cl (8 at 3.85 and 4 at 3.90 Å) [CsCl₁₂ cuboctahedron]", "Cs2": "9 Cl (1 at 3.39, 4 at 3.64 and 4 at 3.93 Å)", "Sn": "6 Cl (5 at 2.76 and 1 at 2.80 Å) [SnCl₆ octahedron]", "Cl1": "2 Sn at 2.80 Å (180° apart) and 4 Cs at 3.90 Å", "Cl2": "1 Sn at 2.76 Å and 5 Cs (1 at 3.39 and 4 at 3.93 Å)", "Cl3": "2 Sn at 2.76 Å (175° apart) and 4 Cs (2 at 3.64 and 2 at 3.85 Å)"}, "lowest_mixture_of_other_formulas": [{"formula": "CsSnCl3", "space_group": "P2_1/c", "share_of_atoms": 0.833, "formation_energy_eV_per_atom": -1.724, "structure_is_from": "the Materials Project"}, {"formula": "CsCl", "space_group": "Pm-3m", "share_of_atoms": 0.167, "formation_energy_eV_per_atom": -2.341, "structure_is_from": "the Materials Project"}], "energy_above_that_mixture_meV_per_atom": 26}, "notes_on_the_results": {"notes": ["Through its 6 Cl, Sn shares corners with 5 Sn (Sn–Cl–Sn 175 to 180°). That count leaves out Cs.", "The relaxed crystal is itself among the listed phases, one from Alexandria.", "No moments survive from a start with parallel spins.", "The band gap is direct, at the zone-boundary point k = (0.5, 0.5, 0). Here k is in the reciprocal axes of the conventional cell."], "on_the_method": {"known_error": "On compounds with a large volume per atom in our tests, it missed measured formation enthalpies by 0.06 eV per atom and volumes by 1.7% on average. Its competing phases and elements may have used any of our builds. Put on one zero, their energies agreed within 0.13 meV per atom in nine of ten, but about one magnetic run in fifty ended in another state."}}, "run_times": {"relaxation_and_ground_state": ["The learned potential PET-MAD, first guess at the structure, which DFT may not use (12 atoms): 8 s on 4 vCPUs (AMD EPYC).", "r²SCAN+rVV10 single point, 2 runs (12 atoms, 25 k-points): 9 s and 12 s (spin-polarised) on 4 vCPUs (Intel Xeon).", "r²SCAN+rVV10 relaxation, 2 runs (12 atoms): 13 s (25 k-points, 7 steps) and 22 s (100 k-points, 3 steps) on 4 vCPUs (Intel Xeon 6975P-C).", "r²SCAN+rVV10 single point with band energies, 4 runs (12 atoms, 25 k-points): from 6 s (bands at 7 k-points) to 25 s (bands at 29 k-points) on 4 vCPUs, summing to 61 s.", "r²SCAN+rVV10+SOC single point with band energies (12 atoms, 25 k-points, bands at 7 k-points): 15 s on 4 vCPUs (Intel Xeon 6975P-C).", "r²SCAN+rVV10+SOC single point with band energies (12 atoms, 25 k-points, with a search for the band edges over many further k-points): 5 s on 16 vCPUs (AMD EPYC).", "Together these used 11 vCPU-minutes."]}}